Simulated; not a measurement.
{"formula": "K3Gd(BH4)6", "space_group": "P2_1/c", "property": "electric field gradients and quadrupole couplings", "method": {"name": "r²SCAN", "program": "dft", "known_error": "In our tests on 74 crystals, none a known magnet or with a U, 83 quadrupole couplings lay typically 10% from the measured ones, but small ones can be far off, and in four salts with nearly degenerate d orbitals Fe's Mössbauer splittings were mostly 1.6 to 3 times too large."}, "notes": ["The gradients are for atoms at rest. Vzz is the tensor's principal value of largest size. A coupling is the size of eQVzz/h, for the isotope's tabulated quadrupole moment Q (Stone, IAEA, INDC(NDS)-0833, 2021). A site's number counts its element's sites in the structure's order.", "Spin–orbit coupling is left out, which can move the gradients at and beside Gd. In our tests it moved some heavy elements' by next to nothing, and Bi's in Bi₂Se₃ by over half.", "The gradient at Gd is less sure than the known error says: in our tests on three metals, Gd's was 0.4 to 1.6 times the measured one.", "The gradients are those of the magnetic state, whose order, uneven filling of the orbitals or slight distortion can give a site a gradient or an asymmetry that the structure's symmetry forbids. Where it makes a site's atoms differ, the largest is given. An NQR line leaves out the hyperfine field of that order, which would split it.", "Our tests had no ²H.", "The remaining notes are on the crystal's structure and ground state.", "The gap in r²SCAN is typically 20 to 30% too narrow, by our tests.", "r²SCAN can choose the wrong magnetic order, or give one to a crystal that really has none."], "caution": "Some of these results are doubtful; see the notes after them.", "structure": {"cell": {"a": 7.705, "b": 8.181, "c": 13.704, "beta": 123.99}, "sites": [["K", "2a", 0, 0, 0], ["K", "4e", 0.2493, -0.0754, 0.7627], ["Gd", "2d", 0.5, 0, 0.5], ["B", "4e", 0.1361, 0.6729, 0.9332], ["B", "4e", 0.2722, 0.2065, 0.9395], ["B", "4e", 0.4015, 0.5277, 0.7693], ["H", "4e", 0.0023, 0.7349, 0.8405], ["H", "4e", 0.0835, 0.2828, 0.3871], ["H", "4e", 0.1454, 0.5256, 0.9179], ["H", "4e", 0.2846, 0.5712, 0.7993], ["H", "4e", 0.1019, 0.688, 0.0089], ["H", "4e", 0.3065, 0.7361, 0.9672], ["H", "4e", 0.3309, 0.0654, 0.9596], ["H", "4e", 0.3536, 0.2236, 0.535], ["H", "4e", 0.328, 0.2294, 0.3801], ["H", "4e", 0.4324, 0.6416, 0.7241], ["H", "4e", 0.3267, 0.0902, 0.2056], ["H", "4e", 0.5706, 0.4852, 0.8573]], "relaxed_in": "r²SCAN", "starting_structure": "a calculated one from the Materials Project"}, "values": {"sites": {"K1": {"Vzz_1e21_V_per_m2": -0.79, "asymmetry": 0.68, "isotope": "39K", "quadrupole_coupling_size_MHz": 1.16, "highest_NQR_line_MHz": 0.621}, "K2": {"Vzz_1e21_V_per_m2": 0.4, "asymmetry": 0.75, "isotope": "39K", "quadrupole_coupling_size_MHz": 0.59, "highest_NQR_line_MHz": 0.322}, "Gd": {"Vzz_1e21_V_per_m2": 2.04, "asymmetry": 0.65, "isotope": "155Gd", "quadrupole_coupling_size_MHz": 62.6, "highest_NQR_line_MHz": 33.4}, "B1": {"Vzz_1e21_V_per_m2": 0.71, "asymmetry": 0.86, "Vzz_axis": "at 89° to the line to its nearest atom, an H", "isotope": "11B", "quadrupole_coupling_size_MHz": 0.694, "highest_NQR_line_MHz": 0.388}, "B2": {"Vzz_1e21_V_per_m2": 0.48, "asymmetry": 0.9, "Vzz_axis": "at 86° to the line to its nearest atom, an H", "isotope": "11B", "quadrupole_coupling_size_MHz": 0.472, "highest_NQR_line_MHz": 0.266}, "B3": {"Vzz_1e21_V_per_m2": -0.68, "asymmetry": 0.99, "isotope": "11B", "quadrupole_coupling_size_MHz": 0.665, "highest_NQR_line_MHz": 0.383}, "H1": {"Vzz_1e21_V_per_m2": 1.84, "asymmetry": 0.04, "isotope": "2H", "quadrupole_coupling_size_MHz": 0.127, "highest_NQR_line_MHz": 0.097}, "H2": {"Vzz_1e21_V_per_m2": 1.92, "asymmetry": 0.07, "isotope": "2H", "quadrupole_coupling_size_MHz": 0.133, "highest_NQR_line_MHz": 0.102}, "H3": {"Vzz_1e21_V_per_m2": 1.67, "asymmetry": 0.28, "isotope": "2H", "quadrupole_coupling_size_MHz": 0.115, "highest_NQR_line_MHz": 0.095}, "H4": {"Vzz_1e21_V_per_m2": 1.66, "asymmetry": 0.2, "isotope": "2H", "quadrupole_coupling_size_MHz": 0.115, "highest_NQR_line_MHz": 0.092}, "H5": {"Vzz_1e21_V_per_m2": 1.91, "asymmetry": 0.06, "isotope": "2H", "quadrupole_coupling_size_MHz": 0.132, "highest_NQR_line_MHz": 0.101}, "H6": {"Vzz_1e21_V_per_m2": 1.65, "asymmetry": 0.22, "isotope": "2H", "quadrupole_coupling_size_MHz": 0.114, "highest_NQR_line_MHz": 0.092}, "H7": {"Vzz_1e21_V_per_m2": 1.85, "asymmetry": 0.04, "isotope": "2H", "quadrupole_coupling_size_MHz": 0.128, "highest_NQR_line_MHz": 0.097}, "H8": {"Vzz_1e21_V_per_m2": 1.68, "asymmetry": 0.21, "isotope": "2H", "quadrupole_coupling_size_MHz": 0.116, "highest_NQR_line_MHz": 0.093}, "H9": {"Vzz_1e21_V_per_m2": 1.68, "asymmetry": 0.22, "isotope": "2H", "quadrupole_coupling_size_MHz": 0.116, "highest_NQR_line_MHz": 0.094}, "H10": {"Vzz_1e21_V_per_m2": 1.83, "asymmetry": 0.06, "isotope": "2H", "quadrupole_coupling_size_MHz": 0.126, "highest_NQR_line_MHz": 0.096}, "H11": {"Vzz_1e21_V_per_m2": 1.88, "asymmetry": 0.05, "isotope": "2H", "quadrupole_coupling_size_MHz": 0.13, "highest_NQR_line_MHz": 0.099}, "H12": {"Vzz_1e21_V_per_m2": 1.66, "asymmetry": 0.31, "isotope": "2H", "quadrupole_coupling_size_MHz": 0.115, "highest_NQR_line_MHz": 0.095}}}, "ground_state": {"method": "r²SCAN", "program": "dft", "energy_above_hull_meV_per_atom": 5, "magnetic_order": "ferromagnetic", "kind_of_order_is_decided_in_this_method": false}, "notes_on_the_results": {"notes": ["By Löwdin's projections, B1's p orbital along the axis of Vzz holds 0.85 electrons, and the two across it 0.98 each on average; B2's p orbital along the axis of Vzz holds 0.87 electrons, and the two across it 0.97 each on average; B3's p orbital along the axis of Vzz holds 1.00 electrons, and the two across it 0.91 each on average. These counts move charge from anions to cations, so they compare only between sites with like neighbours, and to about 0.03 electron. In our tests an imbalance of under 0.2 electron followed the gradient poorly.", "Where the asymmetry is near 1, Vzz's sign and axis say little.", "The remaining notes are on the crystal's structure and ground state.", "The crystal's relaxation moved far from the starting structure.", "The magnetic order is undecided, since the lowest states are too close to rank with confidence. The spins lie 7.7 Å or more apart and hardly couple, so they would be paramagnetic at all but the lowest temperatures."]}, "run_times": {"this_property": ["r²SCAN single point with electric field gradients (68 atoms, 60 k-points, spin-polarised): 49 s on 16 vCPUs (AMD EPYC).", "r²SCAN single point (68 atoms, 60 k-points, spin-polarised): 66 s on 16 vCPUs (AMD EPYC).", "Together these used 31 vCPU-minutes."]}}